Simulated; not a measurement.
{"material": "AlN with Fe on 16.7% of the cation sites, stress-free", "series": ["AlN with 8 X on cation sites, in a cell of 48 formula units, stress-free: the element X changes", "AlN with n Fe on cation sites, in a cell of 48 formula units, stress-free: the number n changes"], "method": "Plane-wave PAW DFT in our DFT code, with static nuclei, in a neutral periodic cell of 48 formula units, Al40Fe8N48. Structures were searched with the learned potential PET-MAD, which also proposed the steps, and relaxed on r²SCAN+rVV10's forces at the k-point (¼, ¼, ¼). Values in r²SCAN, PBEsol and LDA are each relaxed again in that functional, on its own lattice, and HSE06's are single points on the r²SCAN+rVV10 structures. Energies, gaps and charges are taken on four k-points that include Γ, after a search for lower electronic states, which also tries spin in the main method, and in the others if the gap is narrow. A gap is between the last filled and the first empty level there, a defect's included. The smooth cutoff is centred at 570 eV, or 510 eV in HSE06. The cell's size and c/a are free, and it keeps its hexagonal shape. The cations are in one fixed quasi-random arrangement. The moments of Fe start high and parallel, and there is no Hubbard U. The search for lower states seldom changes that order, though opposed moments can lie lower, and by unlike amounts in different structures. Coordinations are Hoppe's effective ones, with their weighted bond lengths. The dopants' and vacancies' sites aren't searched again in the reversed state, so it can differ in energy. Uniform reversal is a climbing elastic band on which the columns of atoms along c are held in step. The atoms are otherwise free. A barrier is its top over the starting state. That top wasn't tested for a second unstable direction, so a lower way may lie beside it. The polarisation is half the charge that a reversal moves along c, by Berry phases. Those phases, and the images' and the reversed state's energies, are at (¼, ¼, ¼). The steepest slope is the field along c at which the band's own path would run downhill throughout. Nothing is relaxed in a field, so it only estimates the intrinsic coercive field. Real films switch by nuclei and moving walls, at lower fields. The free path holds no atoms, and its barrier depends on the cell's size. It was searched with PET-MAD, on which its way between the saddles rests. The other methods have only the saddle that is highest in the main one.", "known_errors": ["The checks against measurements give mean differences, for r²SCAN+rVV10 unless another method is named. Our marks were set beforehand. A value's is in brackets, and changes between compositions or stresses have to be within 50% of their size, with 80% going the right way.", "The polarisation, against the remanent one of AlScN, AlBN, AlYN, AlGdN, GaScN and ZnMgO films: 7% off on 15 values (mark 10%); the changes are 37% off; 6 of 6 go the right way. This met our marks.", "The steepest slope of a uniform reversal's energy against its polarisation, in stress-free cells, against alloy films' coercive fields: 4.0 times as large on 9 values (mark 50%). This missed our marks. In clamped AlScN it's 6 times. Films switch by nuclei and moving walls.", "That slope's relative changes, against those of coercive fields: the changes are 39% off; 12 of 14 go the right way. This met our marks.", "Barriers have no measured values. Other dopants weren't checked, nor the effects of vacancies.", "VASP's r²SCAN+rVV10 differs by 1% on 6 barriers (of 228 meV per formula unit on average).", "In undoped crystals, on 24 barriers (of 409 meV per formula unit on average), the differences from the RPA are 3% for r²SCAN+rVV10, 4% for r²SCAN, 8% for PBEsol, 4% for LDA and 2% for HSE06.", "The free path is searched twice, the second time harder, and the lower sound one is kept. ", "Our DFT code warns that the Berry phases' mesh is coarse, but 2×2×4 k-points changed 7 polarisations by 0.2% at most.", "Another quasi-random arrangement of the dopants changed 12 uniform barriers by 4% on average, and 19 meV per formula unit at most."], "doubts": ["Some of these results are doubtful; see the notes after them."], "starting_state": {"r²SCAN+rVV10": {"a_A": 3.126, "c_A": 5.007, "c_over_a": 1.602, "mean_u": 0.3815, "least_and_most_buckling_of_a_column_A": [0.52, 0.62], "volume_per_cation_site_A3": 21.19, "by_element": {"Al": {"coordination": 4.0, "bond_A": 1.891, "bader_charge_e": 2.5}, "Fe": {"coordination": 4.0, "bond_A": 1.964, "bader_charge_e": 1.54}, "N": {"coordination": 4.0, "bond_A": 1.901, "bader_charge_e": -2.34}}, "moment_muB": 40.0}, "gap_eV": {"r²SCAN+rVV10": 1.01, "HSE06": 2.53}}, "uniform_reversal": {"by the layered hexagonal structure": {"motion": "Each buckled layer flattens, and buckles the other way.", "barrier_meV_per_formula_unit": {"r²SCAN+rVV10": 199.6, "r²SCAN": 208.8, "PBEsol": 135.5, "LDA": 116.9, "HSE06": 209.0}, "polarisation_uC_per_cm2": {"r²SCAN+rVV10": 125.4, "r²SCAN": 125.2}, "no_polarisation": {"PBEsol": "The gap falls under 0.15 eV on this route.", "LDA": "The gap falls under 0.15 eV on this route."}, "steepest_slope_as_a_field_there_and_back_MV_per_cm": {"r²SCAN+rVV10": [29.4, 29.3], "r²SCAN": [30.2, 30.0]}, "reversed_state's_energy_meV_per_formula_unit": {"r²SCAN+rVV10": -0.1, "r²SCAN": -0.1, "PBEsol": 0.0, "LDA": -2.9}, "r²SCAN+rVV10": {"anions'_mean_travel_against_the_cations_A": 1.186, "effective_charge_of_an_anion_over_that_travel_e": -2.8, "images": {"charge_switched_uC_per_cm2": [0.0, 7.7, 18.8, 35.3, 58.8, 89.8, 128.8, 162.0, 192.7, 215.1, 232.1, 243.1, 250.9], "energy_meV_per_formula_unit": [0.0, 16.3, 58.4, 118.4, 179.2, 198.1, 188.0, 198.0, 179.1, 119.8, 58.4, 16.2, -0.1], "largest_force_left_eV_per_A": 0.08}}, "top": {"r²SCAN+rVV10": {"a_A": 3.285, "c_A": 4.295, "c_over_a": 1.308, "mean_u": 0.4667, "least_and_most_buckling_of_a_column_A": [0.13, 0.15], "volume_per_cation_site_A3": 20.07, "by_element": {"Al": {"coordination": 4.3, "bond_A": 1.925, "bader_charge_e": 2.52}, "Fe": {"coordination": 4.4, "bond_A": 1.996, "bader_charge_e": 1.53}, "N": {"coordination": 4.3, "bond_A": 1.935, "bader_charge_e": -2.36}}, "moment_muB": 38.0}, "gap_eV": {"r²SCAN+rVV10": 0.6, "HSE06": 1.92}}}}, "lowest_free_path_found": {"search": "PET-MAD relaxed 10 paths, towards 1 reversed state. The one that was kept, by its r²SCAN+rVV10 top, began as the route by the layered hexagonal structure, taken by single columns. It has 22 high summits in PET-MAD, of which r²SCAN+rVV10 refined 3.", "barrier_meV_per_formula_unit": {"r²SCAN+rVV10": 86.9, "r²SCAN": 83.0, "PBEsol": 75.4, "LDA": 78.9, "HSE06": 83.1}, "r²SCAN+rVV10": {"barrier_eV_per_cell": 4.17, "barrier_over_the_lowest_uniform_one": 0.44, "columns_at_the_top": {"under a fifth of the way": 8, "on their way": 1, "over four fifths of the way": 15}}, "top": {"r²SCAN+rVV10": {"a_A": 3.139, "c_A": 5.068, "c_over_a": 1.615, "mean_u": 0.537, "least_and_most_buckling_of_a_column_A": [-0.64, 0.65], "volume_per_cation_site_A3": 21.62, "by_element": {"Al": {"coordination": 3.9, "bond_A": 1.886, "bader_charge_e": 2.5}, "Fe": {"coordination": 4.0, "bond_A": 1.961, "bader_charge_e": 1.53}, "N": {"coordination": 3.9, "bond_A": 1.896, "bader_charge_e": -2.34}}, "moment_muB": 40.0}, "gap_eV": {"r²SCAN+rVV10": 0.77, "HSE06": 2.35}}}, "changes": {"from": "AlN, stress-free", "the barrier to uniform reversal by the layered hexagonal structure, in meV per formula unit": {"r²SCAN+rVV10": -26.6, "r²SCAN": -26.0, "PBEsol": -59.0, "LDA": -77.2, "HSE06": -14.6, "methods_agree_on_the_sign": "yes"}, "the barrier on the lowest free path found, in meV per formula unit": {"r²SCAN+rVV10": -8.1, "r²SCAN": -8.4, "PBEsol": -17.1, "LDA": -17.1, "HSE06": -8.9, "methods_agree_on_the_sign": "yes"}, "the polarisation that reverses by the layered hexagonal structure, in μC/cm²": {"r²SCAN+rVV10": -9.6, "r²SCAN": -9.5, "methods_agree_on_the_sign": "yes among these, but there is no value in PBEsol and LDA"}}, "r²SCAN+rVV10_structure_at_the_top_by_the_layered_hexagonal_structure": {"cell_A": [[9.854, 0.0, 0.0], [0.0, 11.378, 0.0], [0.0, 0.0, 8.591]], "fractional_positions": {"Al": "0.0008 0.0007 0.9789; 0.1657 0.2494 0.9796; 0.0009 0.1654 0.2290; 0.1674 0.4153 0.2287; 0.9979 0.0009 0.4789; 0.1643 0.2498 0.4786; 0.9992 0.1664 0.7290; 0.1617 0.4139 0.7303; 0.0000 0.4994 0.9797; 0.1661 0.7506 0.9744; 0.0018 0.6674 0.2274; 0.1663 0.9180 0.2271; 0.9994 0.5008 0.4786; 0.1615 0.7526 0.4831; 0.9976 0.6655 0.7307; 0.1643 0.9188 0.7304; 0.3314 0.0010 0.9777; 0.4990 0.2497 0.9791; 0.3325 0.1670 0.2292; 0.4981 0.4142 0.2282; 0.5020 0.2491 0.4786; 0.3315 0.1667 0.7284; 0.3321 0.4983 0.9721; 0.4996 0.7494 0.9750; 0.4983 0.9196 0.2279; 0.5041 0.7529 0.4821; 0.5012 0.9193 0.7296; 0.8346 0.2511 0.9786; 0.6662 0.1663 0.2285; 0.6694 0.0006 0.4775; 0.8334 0.2493 0.4792; 0.6686 0.1652 0.7292; 0.8349 0.4162 0.7280; 0.6675 0.4994 0.9784; 0.8344 0.7488 0.9795; 0.8352 0.9179 0.2285; 0.6679 0.4997 0.4792; 0.8347 0.7508 0.4784; 0.6698 0.6673 0.7292; 0.8341 0.9164 0.7291", "Fe": "0.3326 0.0003 0.4792; 0.5023 0.4136 0.7280; 0.3310 0.6648 0.2350; 0.3330 0.4990 0.4866; 0.3326 0.6682 0.7168; 0.6675 0.9999 0.9794; 0.8359 0.4150 0.2295; 0.6678 0.6679 0.2281", "N": "0.0006 0.0008 0.2115; 0.1659 0.2490 0.2129; 0.9991 0.1661 0.4622; 0.1605 0.4143 0.4622; 0.9990 0.0011 0.7125; 0.1649 0.2486 0.7115; 0.9999 0.1666 0.9620; 0.1634 0.4144 0.9627; 0.0058 0.5028 0.2126; 0.1638 0.7528 0.2092; 0.9997 0.6664 0.4611; 0.1600 0.9156 0.4612; 0.9999 0.5006 0.7117; 0.1584 0.7538 0.7139; 0.0001 0.6653 0.9631; 0.1657 0.9172 0.9623; 0.3321 0.0016 0.2069; 0.4993 0.2472 0.2120; 0.3326 0.1723 0.4626; 0.5065 0.4138 0.4564; 0.3320 0.9998 0.7183; 0.5006 0.2418 0.7115; 0.3322 0.1678 0.9612; 0.5013 0.4155 0.9674; 0.3324 0.4951 0.2025; 0.4971 0.7557 0.2094; 0.3330 0.6770 0.4713; 0.5054 0.9162 0.4616; 0.3269 0.4952 0.7251; 0.5065 0.7538 0.7130; 0.3327 0.6668 0.9511; 0.4949 0.9151 0.9614; 0.6671 0.9999 0.2181; 0.8341 0.2438 0.2117; 0.6680 0.1668 0.4614; 0.8340 0.4161 0.4685; 0.6686 0.9998 0.7072; 0.8337 0.2493 0.7122; 0.6672 0.1720 0.9623; 0.8345 0.4168 0.9571; 0.6621 0.4970 0.2109; 0.8395 0.7532 0.2122; 0.6677 0.6667 0.4677; 0.8344 0.9164 0.4614; 0.6725 0.5026 0.7122; 0.8348 0.7508 0.7117; 0.6674 0.6666 0.9577; 0.8392 0.9137 0.9623"}}, "notes_on_the_results": {"doubts": ["In the wurtzite phase our DFT code warned of lower_energy_magnetic_state.", "In images of the route by the layered hexagonal structure, our DFT code warned of changed_order, lost_moment, lower_energy_magnetic_state and unconfirmed_state.", "The search for electronic states lowered the top of the route by the layered hexagonal structure by 0.03 eV a cell in HSE06. The lower energy is used, but the atoms weren't relaxed again in that state.", "In the top of the route by the layered hexagonal structure our DFT code warned of lower_energy_magnetic_state.", "The cell's net moment differs between the top of the route by the layered hexagonal structure and the wurtzite phase, at 38 against 40 μB in r²SCAN+rVV10, 38 against 40 μB in r²SCAN, 34 against 40 μB in PBEsol, 26 against 33 μB in LDA and 38 against 40 μB in HSE06, so the energy between them includes a change of spins.", "In the free path's top our DFT code warned of lower_energy_magnetic_state.", "The cell's net moment differs between the free path's top and the wurtzite phase, at 38 against 40 μB in PBEsol, so the energy between them includes a change of spins."]}, "run_times": ["one route's r²SCAN+rVV10 relaxations and elastic bands in our DFT code, with starts and steps from PET-MAD (96 atoms): 1,450 s on 8 vCPUs (AMD EPYC 9755).", "a search for paths with PET-MAD, and its r²SCAN+rVV10 saddles in our DFT code, 2 runs (96 atoms): 2,899 to 6,238 s each on 16 vCPUs (AMD EPYC 9755, Intel Xeon Platinum 8488C).", "r²SCAN+rVV10 single points in our DFT code, with a search for lower electronic states and Bader charges (96 atoms): 1,858 s on 8 vCPUs (AMD EPYC 9755).", "the phases, bands and saddle relaxed again in r²SCAN, in our DFT code, with steps from PET-MAD (96 atoms): 701 s on 8 vCPUs (AMD EPYC 9755).", "r²SCAN single points in our DFT code, with a search for lower electronic states (96 atoms): 2,089 s on 8 vCPUs (AMD EPYC 9755).", "the phases, bands and saddle relaxed again in PBEsol, in our DFT code, with steps from PET-MAD (96 atoms): 3,806 s on 8 vCPUs (AMD EPYC 9755).", "PBEsol single points in our DFT code, with a search for lower electronic states (96 atoms): 1,296 s on 8 vCPUs (AMD EPYC 9755).", "the phases, bands and saddle relaxed again in LDA, in our DFT code, with steps from PET-MAD (96 atoms): 6,212 s on 8 vCPUs (Intel Xeon 6975P-C).", "LDA single points in our DFT code, with a search for lower electronic states (96 atoms): 1,352 s on 8 vCPUs (AMD EPYC 9755).", "HSE06 single points in our DFT code, with a search for lower electronic states (96 atoms): 117 s on one H100.", "r²SCAN+rVV10 single points in our DFT code, with a search for lower electronic states and Berry phases (96 atoms): 1,414 s on 8 vCPUs (AMD EPYC 9755).", "r²SCAN single points in our DFT code, with a search for lower electronic states and Berry phases (96 atoms): 2,005 s on 8 vCPUs (AMD EPYC 9755).", "PBEsol single points in our DFT code, with a search for lower electronic states and Berry phases (96 atoms): 1,578 s on 8 vCPUs (AMD EPYC 9755).", "LDA single points in our DFT code, with a search for lower electronic states and Berry phases (96 atoms): 1,763 s on 8 vCPUs (AMD EPYC 9755)."]}